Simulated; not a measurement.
{"formula": "SrAl2O4", "space_group": "P6_3", "property": "Raman spectrum", "method": {"name": "harmonic modes at Γ, from force constants, Born charges and Raman tensors by perturbation theory in r²SCAN, with Placzek's formula for a powder's areas at 532 nm and 300 K, off resonance", "program": "The DFT code, with our own scripts for the modes, their symmetries and their areas", "known_error": "In our tests on 40 insulators, half of 110 measured Raman lines were met within 1.4%, and nine in ten within 7%; the line of largest area was the one that is measured strongest in 8 of 10 crystals (whose spectra we took from memory), and no efficiency was set against a measured one."}, "notes": ["Strongest means of largest area. Widths aren't calculated, and a narrow line may stand taller.", "Only a few kinds of bond are examined in naming a mode's motion, so it may also stretch others.", "The remaining notes are on the crystal's structure and ground state.", "A real form can lie above another if it is made at high pressure or temperature. DFT can also misrank two forms, as r²SCAN puts rutile above anatase, and hcp Co above bcc.", "The gap in r²SCAN is typically 20 to 30% too narrow, by our tests."], "caution": "The crystal's structure or ground state is in some doubt; see the notes after the results.", "structure": {"cell": {"a": 8.905, "c": 8.401}, "sites": [["Sr", "2a", 0, 0, 0], ["Sr", "2b", "1/3", "2/3", 0.0163], ["Sr", "2b", "1/3", "2/3", 0.478], ["Al", "6c", 0.016, 0.3391, 0.3122], ["Al", "6c", 0.0201, 0.3364, 0.7045], ["O", "6c", 0.0935, 0.5514, 0.2397], ["O", "6c", 0.0948, 0.3677, 0.5079], ["O", "6c", 0.1113, 0.231, 0.2202], ["O", "6c", 0.2081, 0.418, 0.8214]], "relaxed_in": "r²SCAN", "starting_structure": "a calculated one from the Materials Project"}, "values": {"lines_allowed_by_symmetry": 61, "strongest_line_cm-1": 471, "strongest_line_percent_of_area": 38, "strongest_line_efficiency_1e-9_per_cm_per_sr": 25, "total_efficiency_1e-9_per_cm_per_sr": 67, "lines": [{"frequency_cm-1": 56, "symmetry": "E2", "area_percent_of_strongest": 10, "kinetic_energy_and_motion": "O 45%, Sr 42%"}, {"frequency_cm-1": 76, "symmetry": "E1", "area_percent_of_strongest": 14, "kinetic_energy_and_motion": "O 54%, Sr 38%"}, {"frequency_cm-1": 80, "symmetry": "A", "area_percent_of_strongest": 18, "kinetic_energy_and_motion": "Sr 89%"}, {"frequency_cm-1": 94, "symmetry": "E1", "area_percent_of_strongest": 1, "kinetic_energy_and_motion": "O 47%, Sr 40%"}, {"frequency_cm-1": 95, "symmetry": "E2", "area_percent_of_strongest": 7, "kinetic_energy_and_motion": "Sr 78%"}, {"frequency_cm-1": 100, "symmetry": "E1", "area_percent_of_strongest": 11, "kinetic_energy_and_motion": "Sr 60%, O 32%"}, {"frequency_cm-1": 104, "symmetry": "E2", "area_percent_of_strongest": 7, "kinetic_energy_and_motion": "Sr 75%, O 18%"}, {"frequency_cm-1": 107, "symmetry": "A", "area_percent_of_strongest": 4, "kinetic_energy_and_motion": "Sr 80%"}, {"frequency_cm-1": 123, "symmetry": "E1", "area_percent_of_strongest": 2, "kinetic_energy_and_motion": "Sr 54%, O 39%"}, {"frequency_cm-1": 125, "symmetry": "E2", "area_percent_of_strongest": 2, "kinetic_energy_and_motion": "Sr 50%, O 36%"}, {"frequency_cm-1": 147, "symmetry": "E2", "area_percent_of_strongest": 2, "kinetic_energy_and_motion": "O 59%, Al 21%, Sr 20%"}, {"frequency_cm-1": 151, "symmetry": "A", "area_percent_of_strongest": "<1", "kinetic_energy_and_motion": "Sr 73%, O 17%"}, {"frequency_cm-1": 173, "symmetry": "A", "area_percent_of_strongest": 3, "kinetic_energy_and_motion": "O 70%, Al 25%"}, {"frequency_cm-1": 189, "symmetry": "E1", "area_percent_of_strongest": "<1", "kinetic_energy_and_motion": "O 51%, Al 26%, Sr 23%"}, {"frequency_cm-1": 200, "symmetry": "E2", "area_percent_of_strongest": "<1", "kinetic_energy_and_motion": "O 69%, Al 22%"}, {"frequency_cm-1": 205, "symmetry": "A", "area_percent_of_strongest": 3, "kinetic_energy_and_motion": "O 67%, Al 31%"}, {"frequency_cm-1": 215, "symmetry": "E1", "area_percent_of_strongest": 1, "kinetic_energy_and_motion": "O 55%, Sr 26%, Al 19%"}, {"frequency_cm-1": 218, "symmetry": "A", "area_percent_of_strongest": "<1", "kinetic_energy_and_motion": "O 67%, Al 30%"}, {"frequency_cm-1": 234, "symmetry": "E2", "area_percent_of_strongest": "<1", "kinetic_energy_and_motion": "O 66%, Al 33%"}, {"frequency_cm-1": 253, "symmetry": "E1", "area_percent_of_strongest": "<1", "kinetic_energy_and_motion": "O 61%, Al 32%"}, {"frequency_cm-1": 256, "symmetry": "E2", "area_percent_of_strongest": 3, "kinetic_energy_and_motion": "O 69%, Al 27%"}, {"frequency_cm-1": 272, "symmetry": "A", "area_percent_of_strongest": 9, "kinetic_energy_and_motion": "O 83%, Al 17%"}, {"frequency_cm-1": 288, "symmetry": "E2", "area_percent_of_strongest": 1, "kinetic_energy_and_motion": "O 64%, Al 25%"}, {"frequency_cm-1": 295, "symmetry": "A", "area_percent_of_strongest": "<1", "kinetic_energy_and_motion": "O 60%, Al 39%"}, {"frequency_cm-1": 300, "symmetry": "E1", "area_percent_of_strongest": 10, "kinetic_energy_and_motion": "O 69%, Al 29%"}, {"frequency_cm-1": 303, "symmetry": "E2", "area_percent_of_strongest": 4, "kinetic_energy_and_motion": "O 68%, Al 24%"}, {"frequency_cm-1": 349, "symmetry": "A", "area_percent_of_strongest": 2, "kinetic_energy_and_motion": "O 68%, Al 31%"}, {"frequency_cm-1": 353, "symmetry": "E1", "area_percent_of_strongest": 2, "kinetic_energy_and_motion": "O 76%, Al 22%"}, {"frequency_cm-1": 376, "symmetry": "E2", "area_percent_of_strongest": "<1", "kinetic_energy_and_motion": "O 69%, Al 31%"}, {"frequency_cm-1": 385, "symmetry": "A", "area_percent_of_strongest": 6, "kinetic_energy_and_motion": "O 74%, Al 25%"}, {"frequency_cm-1": 396, "symmetry": "E1", "area_percent_of_strongest": "<1", "kinetic_energy_and_motion": "O 81%, Al 16%"}, {"frequency_cm-1": 412, "symmetry": "E2", "area_percent_of_strongest": 4, "kinetic_energy_and_motion": "O 66%, Al 32%"}, {"frequency_cm-1": 418, "symmetry": "E1", "area_percent_of_strongest": "<1", "kinetic_energy_and_motion": "O 66%, Al 33%"}, {"frequency_cm-1": 420, "symmetry": "A", "area_percent_of_strongest": "<1", "kinetic_energy_and_motion": "O 59%, Al 41%"}, {"frequency_cm-1": 436, "symmetry": "E1", "area_percent_of_strongest": 2, "kinetic_energy_and_motion": "O 55%, Al 44%"}, {"frequency_cm-1": 439, "symmetry": "E2", "area_percent_of_strongest": 2, "kinetic_energy_and_motion": "O 71%, Al 28%"}, {"frequency_cm-1": 442, "symmetry": "A", "area_percent_of_strongest": 3, "kinetic_energy_and_motion": "O 67%, Al 33%"}, {"frequency_cm-1": 471, "symmetry": "A", "area_percent_of_strongest": 100, "kinetic_energy_and_motion": "O 93%"}, {"frequency_cm-1": 509, "symmetry": "E1", "area_percent_of_strongest": 1, "kinetic_energy_and_motion": "O 57%, Al 43%"}, {"frequency_cm-1": 512, "symmetry": "E2", "area_percent_of_strongest": 2, "kinetic_energy_and_motion": "O 64%, Al 36%"}, {"frequency_cm-1": 562, "symmetry": "E1", "area_percent_of_strongest": 1, "kinetic_energy_and_motion": "O 54%, Al 46%"}, {"frequency_cm-1": 587, "symmetry": "E2", "area_percent_of_strongest": "<1", "kinetic_energy_and_motion": "O 59%, Al 41%; stretches Al–O"}, {"frequency_cm-1": 604, "symmetry": "A", "area_percent_of_strongest": "<1", "kinetic_energy_and_motion": "Al 67%, O 33%; stretches Al–O"}, {"frequency_cm-1": 626, "symmetry": "E2", "area_percent_of_strongest": 2, "kinetic_energy_and_motion": "Al 77%, O 23%; stretches Al–O"}, {"frequency_cm-1": 635, "symmetry": "E1", "area_percent_of_strongest": "<1", "kinetic_energy_and_motion": "Al 65%, O 34%; stretches Al–O"}, {"frequency_cm-1": 656, "symmetry": "E1", "area_percent_of_strongest": 1, "kinetic_energy_and_motion": "Al 63%, O 37%; stretches Al–O"}, {"frequency_cm-1": 672, "symmetry": "E2", "area_percent_of_strongest": "<1", "kinetic_energy_and_motion": "Al 63%, O 37%; stretches Al–O"}, {"frequency_cm-1": 697, "symmetry": "A", "area_percent_of_strongest": 2, "kinetic_energy_and_motion": "Al 66%, O 34%; stretches Al–O"}, {"frequency_cm-1": 741, "symmetry": "A", "area_percent_of_strongest": "<1", "kinetic_energy_and_motion": "Al 58%, O 42%; stretches Al–O"}, {"frequency_cm-1": 784, "symmetry": "A", "area_percent_of_strongest": "<1", "kinetic_energy_and_motion": "O 86%; stretches Al–O"}, {"frequency_cm-1": 809, "symmetry": "E1", "area_percent_of_strongest": 3, "kinetic_energy_and_motion": "O 73%, Al 27%; stretches Al–O"}, {"frequency_cm-1": 809, "symmetry": "A", "area_percent_of_strongest": "<1", "kinetic_energy_and_motion": "O 71%, Al 29%; stretches Al–O"}, {"frequency_cm-1": 812, "symmetry": "E2", "area_percent_of_strongest": 3, "kinetic_energy_and_motion": "O 73%, Al 27%; stretches Al–O"}, {"frequency_cm-1": 820, "symmetry": "E2", "area_percent_of_strongest": 4, "kinetic_energy_and_motion": "O 72%, Al 28%; stretches Al–O"}, {"frequency_cm-1": 820, "symmetry": "A", "area_percent_of_strongest": "<1", "kinetic_energy_and_motion": "O 71%, Al 29%; stretches Al–O"}, {"frequency_cm-1": 824, "symmetry": "E1", "area_percent_of_strongest": "<1", "kinetic_energy_and_motion": "O 72%, Al 28%; stretches Al–O"}, {"frequency_cm-1": 862, "symmetry": "A", "area_percent_of_strongest": "<1", "kinetic_energy_and_motion": "O 87%; stretches Al–O"}, {"frequency_cm-1": 865, "symmetry": "E2", "area_percent_of_strongest": "<1", "kinetic_energy_and_motion": "O 74%, Al 25%; stretches Al–O"}, {"frequency_cm-1": 867, "symmetry": "E1", "area_percent_of_strongest": "<1", "kinetic_energy_and_motion": "O 74%, Al 25%; stretches Al–O"}, {"frequency_cm-1": 891, "symmetry": "E1", "area_percent_of_strongest": "<1", "kinetic_energy_and_motion": "O 82%, Al 18%; stretches Al–O"}, {"frequency_cm-1": 893, "symmetry": "E2", "area_percent_of_strongest": "<1", "kinetic_energy_and_motion": "O 82%, Al 18%; stretches Al–O"}], "optical_modes_by_where_symmetry_allows_them": {"Raman": "21E2", "Raman and infrared": "20A + 20E1", "neither Raman nor infrared": "21B"}, "mean_electronic_permittivity": 2.75}, "ground_state": {"method": "r²SCAN", "program": "dft", "energy_above_hull_meV_per_atom": 7, "magnetic_order": "none"}, "notes_on_the_results": {"notes": ["In the vibration at 471 cm⁻¹, with the largest move of an atom taken as 0.1 Å, the first-order changes of length include +0.02 to +0.05 Å for Al–O (1.75 to 1.77 Å long) and −0.10 to −0.04 Å for Sr–O (2.45 to 2.73 Å long, and changing most at 2.52).", "For the three strongest lines, the sites with at least 15% of the kinetic energy are: O4 (35%), O3 (25%), O2 (16%) and O1 (16%) in the A line at 471 cm⁻¹; Sr3 (70%) and Sr1 (19%) in the A line at 80 cm⁻¹; O2 (29%), Sr2 (24%) and O1 (16%) in the E1 line at 76 cm⁻¹. An element's sites are numbered in the structure's order.", "Polar modes are given at their transverse frequencies, with only the Raman area that is scattered within about 15 cm⁻¹ of those. Their longitudinal and oblique waves scatter at other frequencies, up to 934 cm⁻¹, and are left out of the lines, the total and the shares.", "A separate calculation of its harmonic spectrum, by frozen waves, found no imaginary mode at its own wavevectors.", "The remaining notes are on the crystal's structure and ground state.", "The crystal lies 7 meV per atom above another structure of this formula, a measured one (COD 2002284) in space group P2_1."]}, "run_times": {"this_property": ["r²SCAN DFPT Γ-point phonons, permittivity and Born charges with their ground state (42 atoms, 3×3×3 k-mesh, further k-points of its own for the field's response): 3.4 min on 16 vCPUs (AMD EPYC).", "r²SCAN DFPT Raman tensors and χ⁽²⁾ with their ground state (42 atoms, 2×2×2 k-mesh, 3×3×3 k-mesh for the density and further k-points of its own for the field's response): 3.2 min on 16 vCPUs (AMD EPYC).", "Together these used 1.8 vCPU-hours."]}}